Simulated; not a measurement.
{"formula": "Pb3Zr2TiO9", "space_group": "P3m1", "property": "lattice thermal conductivity", "of": {"temperature_K": 300}, "method": {"name": "harmonic phonons by finite displacements in r²SCAN", "program": "Our DFT code for the forces and phonopy 4.13 for the interpolation, with our own scripts for the force constants and sums", "known_error": "In our tests of r²SCAN, 11 of 136 crystals with a measured structure had an imaginary mode, and in 7 crystals whose lowest mode was at 20i to 73i cm⁻¹, VASP's lay within 9 cm⁻¹ of it."}, "notes": ["The vibrations are calculated without spin–orbit coupling, which can shift them with such heavy atoms.", "The remaining notes are on the crystal's structure and ground state.", "In a wide-gap oxide of Ti, V, Nb, Ta, Mo or W, the gap in r²SCAN is typically 0 to 15% below the measured edge of absorption, by our tests.", "With spin–orbit coupling a gap in r²SCAN is usually too narrow, so it needn't be nearer the real one than the gap without."], "caution": "Some of these results are doubtful; see the notes after them.", "values": {"conductivity_W_per_m_K": null}, "structure": {"cell": {"a": 5.787, "c": 7.201}, "sites": [["Pb", "1a", 0, 0, 0], ["Pb", "1b", "1/3", "2/3", 0.3345], ["Pb", "1c", "2/3", "1/3", 0.6543], ["Zr", "1a", 0, 0, 0.535], ["Zr", "1b", "1/3", "2/3", 0.88], ["Ti", "1c", "2/3", "1/3", 0.2056], ["O", "3d", 0.1593, 0.8407, 0.7409], ["O", "3d", 0.4997, 0.5003, 0.0823], ["O", "3d", 0.8225, 0.1775, 0.3996]], "relaxed_in": "r²SCAN", "starting_structure": "a calculated one from the Materials Project"}, "ground_state": {"method": "r²SCAN", "program": "our DFT code", "energy_above_hull_meV_per_atom": 36, "magnetic_order": "none"}, "notes_on_the_results": {"notes": ["No conductivity was calculated, since the Boltzmann equation needs every phonon to be real.", "There are imaginary modes at 1 of the 4 wavevectors that were calculated. The lowest calculated mode is 36i cm⁻¹ at A. It has 100% of its kinetic energy on O, and moves the atoms mostly perpendicular to c. O moves furthest. So the crystal would distort at 0 K, unless zero-point motion prevents it. Heat can make such a structure stable, which harmonic phonons can't show.", "The remaining notes are on the crystal's structure and ground state.", "Another structure of this formula, one from the Materials Project in space group Cm, lies 9 meV per atom below the crystal."]}, "run_times": {"this_property": ["Our DFT code, r²SCAN single point (15 atoms, 144 k-points): 22 s on 4 vCPUs (AMD EPYC).", "Our DFT code, r²SCAN single point, 90 runs: from 11 s (15 atoms, 144 k-points) to 45 s (30 atoms, 72 k-points) on 16 vCPUs, summing to 39 min.", "Our DFT code, r²SCAN DFPT permittivity and Born charges with their ground state (15 atoms, 4×4×4 k-mesh, further k-points of its own for the field's response): 14 s on 16 vCPUs (AMD EPYC).", "phonopy, phonon spectrum and thermal properties from given force constants (15 atoms): 5 s on 4 vCPUs (AMD EPYC).", "phonopy, phonon density of states from given force constants (15 atoms): 3 s on 4 vCPUs (AMD EPYC).", "Together these used 11 vCPU-hours."]}}